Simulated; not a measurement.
{"film": "amorphous In–Ga oxide (In:Ga = 1:5)", "defect": "an added H₂ molecule", "series": "H₂ molecules in amorphous In–Ga oxide (In:Ga = 1:5), from site to site", "method": "Plane-wave PAW DFT in our DFT code, at the one k-point (¼, ¼, ¼) and at the film's own fixed lattice. r²SCAN found the structures, with the middle of a smooth cutoff at 330 eV in the searches and then at 540 eV. HSE06, DD-PBE0 and HISS are single points at those structures, at 510 eV. DD-PBE0 has 1/ε∞ = 0.298 of exact exchange, by the film's calculated ε∞, and HISS is a double range-separated hybrid. An even number of electrons was relaxed without spin, and then tested for a lower magnetic state in r²SCAN, but in the hybrids only at saddles with a narrow gap. \"HSE06, relaxed\" is no single point, but has each structure converged again in HSE06. At each charge DFT relaxed starting structures about the site, and for a full shell that stayed there a learned potential proposed more. The lowest form at the site was taken, which needn't be the lowest in the cell. Where hops were searched, it then settled, step by step, into any lower minimum that it reaches with its electrons kept, either over less than 0.2 eV or, if that minimum is no hop away, by a way no higher than its lowest hop. Values are for the settled form unless they say otherwise. Only intact H₂ was searched, and a split pair may lie lower. Its turning is treated as a harmonic vibration, which is crude in a wide void. A formation energy has the Fermi level at the conduction edge, counts O from ½O₂ and H from ½H₂ at rest, and has Kumagai and Oba's correction for a charge's images. A level (q/q′) is the Fermi level at which those charges tie. Levels are counted from the same method's conduction edge in the perfect cell, with its atoms at rest, so a negative one is in the gap and a positive one in the band. That edge is at Γ, from a 2×2×2 mesh. Electrons that spread over more than a quarter of the atoms are the band's, and give no value. Atoms' shares and charges, lengths and harmonic wavenumbers are r²SCAN's. A free energy adds the ideal gas and three modes for each atom that comes or goes, and no other change in the film's vibrations or edges. To see whether the glass itself had relaxed, each full shell's form was undone, with any missing O put back in the best of up to 25 holes. A form one hop away wasn't, and may include such a gain. It's the end of one of the lowest few hops, and others may end lower. In, Ga and Zn count as bonded to O within 2.65, 2.35 and 2.5 Å, and to H within 2.45, 2.2 and 2.25. A bond to O is broken or made if it passes that by 0.15 Å on both sides. Coordinates are in Å from the O, the vacant site, the H or the middle of two H.", "film's_making": "The film is modelled by 8 cubic, periodic and stoichiometric cells of 180 atoms, with no surface and no hydrogen of their own. A learned potential cooled each from a melt, at 10 K/ps from 1,900 to 700 K, at no pressure. r²SCAN relaxed the cells to zero pressure, though a cube keeps a shear stress of about 1 GPa, and aged them: it put a vacancy (neutral, and +2) or a proton at each O, or a hydride beside each metal atom, relaxed, undid that and relaxed again, and kept any form that was over 0.04 eV lower with no O–O or metal–metal bond. A wider search can still find lower ones. A sputtered or ALD film isn't made so, and its structure may differ.", "known_errors": "At 34 sites r²SCAN's search was repeated with twice the effort and another seed. Of their 60 forms, 49 kept their energy within 0.05 eV. Seven came out lower, by up to 0.4 eV (about 30% of r²SCAN's gap), and four higher, by up to 0.75. Forms in five compositions were relaxed again in cells eight times as large, in r²SCAN at the lower cutoff and with no new search. Some bare vacancies then gave their electrons to the band, and fell by 0.4 to 1.5 eV (30% of r²SCAN's gap or more), so the small cell can hold forms that a film wouldn't. They were all three neutral ones whose filled level lay within 0.3 eV of the conduction edge, three of 13 from there to 0.7, and seven of nine at +1 within 0.6, but none of 13 deeper forms. With electrons kept at the defect, 39 levels moved by 0.05 eV (root mean square; 4% of that gap), and 81 formation energies by 0.06, but 20 others, in which more than five atoms move over 0.5 Å, by 0.18 (15%). At the same structures, 16 r²SCAN levels differed in VASP by 0.04 eV, and 40 formation energies by 0.07 (root mean squares; 3 and 5% of the gap). From each method's conduction edge, 29 levels lay on average 0.57 eV higher in r²SCAN than in the RPA with G₀W₀'s edge, and 0.40 higher in HSE06 (19 and 14% of G₀W₀'s gap). DD-PBE0's and HISS's differed from the RPA's by 2 and 5% of it (root mean squares), though their gaps are 17% wider.", "lab_check": "We found no measured energy of H₂ in such a film, so that is unchecked. In crystalline ZnO, r²SCAN's harmonic H–H stretch was 1.4% under the one that measured lines imply.", "cell": {"atoms": "In12 Ga60 O108", "side_Å": 13.06, "film's_density_g/cm³": 5.5}, "site": "cell 3, site 105, an O that was chosen beside its cell's widest void", "cell's_gap_eV": {"r²SCAN": 2.07, "HSE06": 3.22, "DD-PBE0": 4.42, "HISS": 4.27, "HSE06, relaxed": 3.26}, "charges": [{"charge": "0", "starting_structures": "33, of which 6 went to another place or bonding", "hydrogen_is": "H₂", "hydrogen": [{"nearest_O_Å": 2.234, "other_H_Å": 0.743, "Bader_charge_e": -0.02}, {"nearest_O_Å": 2.386, "other_H_Å": 0.743, "Bader_charge_e": 0.01}], "from_the_chosen_site_Å": 2.42, "film's_change": {"furthest_move": "O by 0.23 Å"}, "atoms_within_3.5_Å_xyz": "H 0.22 -0.26 0.16; H -0.22 0.26 -0.16; O 1.67 -1.90 -0.28; O -1.52 1.92 1.09; O -0.69 1.73 -1.98; O -2.56 -0.58 0.75; O 1.49 2.42 0.02; O 0.58 0.52 2.77; In 0.39 2.39 1.74; O 0.68 -0.81 -2.78; Ga 2.21 -1.03 -1.78; Ga -2.90 -0.80 -1.02; Ga 0.42 -3.32 -0.28; O -1.92 -1.52 -2.41; Ga -2.08 -2.19 1.64; O -1.33 -3.17 0.31", "H's_wavenumbers_cm⁻¹": [4379, 517, 500, 402, 313, 267], "formation_energy_eV": {"r²SCAN": 0.17, "HSE06": 0.28, "DD-PBE0": 0.28, "HISS": 0.26, "HSE06, relaxed": 0.27}, "to_add_for_a_free_energy_eV": {"for its H, against 0.05 bar of H₂": {"100 °C": 0.59, "250 °C": 0.8, "400 °C": 1.0}}}], "note_on_the_runs": "A run of rough relaxations has up to four, with the time of all and the steps of the longest.", "run_times": ["rough r²SCAN relaxations of a search, in our DFT code, 11 runs (180 to 182 atoms): 92 to 3,692 s each on 4 vCPUs (AMD EPYC, Intel Xeon).", "relaxations with a learned potential, and not DFT (182 atoms): 6 s on one shared H100.", "r²SCAN relaxation and single point, in our DFT code, 2 runs (180 to 182 atoms): 188 to 192 s each on 8 vCPUs (AMD EPYC).", "single points in HSE06, DD-PBE0, HISS, with the search for lower states, in our DFT code, 2 runs (180 to 182 atoms): 43 s each on one H100.", "HSE06 relaxation and single point, in our DFT code, 2 runs (180 to 182 atoms): 25 to 49 s each on one H100.", "r²SCAN force constants by finite differences, in our DFT code (182 atoms): 409 s on 8 vCPUs (AMD EPYC).", "the molecule H₂ in each method, in our DFT code (2 atoms): 52 s on one H200.", "single points in r²SCAN, HSE06, DD-PBE0, HISS, with the search for lower states, in our DFT code (180 atoms): 137 s on one H100.", "single points in HSE06, with the search for lower states, in our DFT code (180 atoms): 44 s on one H100."]}